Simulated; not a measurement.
{"formula": "Ta3Al2C", "space_group": "P4_132", "property": "electric field gradients and quadrupole couplings", "method": {"name": "r²SCAN", "program": "dft", "known_error": "In our tests on 74 crystals, 83 quadrupole couplings of various elements lay typically 10% from the measured ones, and within 25% four times in five, though small ones can be far off."}, "notes": ["The gradients are for atoms at rest. Vzz is the tensor's principal value of largest size. A coupling is the size of eQVzz/h, for the isotope's tabulated quadrupole moment Q (Stone, IAEA, INDC(NDS)-0833, 2021).", "Spin–orbit coupling is left out, which can move the gradients at and beside Ta. In our tests it moved some heavy elements' by next to nothing, and Bi's in Bi₂Se₃ by over half."], "caution": "Some of these results are doubtful; see the notes after them.", "structure": {"cell": {"a": 7.059}, "sites": [["Ta", "12d", 0.125, 0.205, 0.455], ["Al", "8c", 0.0705, 0.0705, 0.0705], ["C", "4a", 0.375, 0.375, 0.375]], "relaxed_in": "r²SCAN", "starting_structure": "a calculated one from the Materials Project"}, "values": {"sites": {"Ta": {"Vzz_1e21_V_per_m2": -39.6, "asymmetry": 0.9, "isotope": "181Ta", "quadrupole_coupling_size_MHz": 3035, "highest_NQR_line_MHz": 593}, "Al": {"Vzz_1e21_V_per_m2": -1.17, "asymmetry": 0.0, "Vzz_axis": "along ⟨111⟩", "isotope": "27Al", "quadrupole_coupling_size_MHz": 4.15, "highest_NQR_line_MHz": 1.24}, "C": {"Vzz_1e21_V_per_m2": -0.77, "asymmetry": 0.0}}}, "ground_state": {"method": "r²SCAN", "program": "dft", "energy_above_hull_meV_per_atom": 0, "magnetic_order": "none"}, "notes_on_the_results": {"notes": ["By Löwdin's projections, Al's p orbital along the axis of Vzz holds 0.90 electrons, and the two across it 0.79 each on average. These counts move charge from anions to cations, so they compare only between sites with like neighbours, and to about 0.03 electron. So small an imbalance says little about the gradient.", "At Ta and C, a coarser mesh of k-points may change the gradient by up to a quarter, or by 0.04 × 10²¹ V/m² where it is small.", "Where the asymmetry is near 1, Vzz's sign and axis say little."]}, "run_times": {"this_property": ["r²SCAN single point with electric field gradients (24 atoms, 9×9×9 k-mesh): 13 s on 16 vCPUs (AMD EPYC).", "r²SCAN single point with electric field gradients (24 atoms, 256 k-points): 14 s on 4 vCPUs (AMD EPYC).", "r²SCAN single point (24 atoms, 256 k-points): 21 s on 4 vCPUs (AMD EPYC).", "Together these used 5.8 vCPU-minutes."]}}